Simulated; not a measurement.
{"formula": "MgF2", "space_group": "P4_2/mnm", "property": "the optical frequencies, with the atoms that move in each", "method": {"name": "lattice dynamics at Γ, starting from the crystal as relaxed in optB88-vdW", "program": "VASP 6.6.1", "run_in": "optB88-vdW", "as_run": ["VASP calculated the vibrations at Γ from displacements in optB88-vdW, for the relaxed crystal."], "in_general": "The harmonic frequencies at the zone centre of the primitive cell are calculated in the ground state's own method and magnetic order, for a metal or an insulator. They leave out the longitudinal shift, anharmonicity and the rest of the zone, so they can't show that a crystal is stable. Against 15 or more crystals' measurements, r²SCAN's and HSE06's highest frequency was typically 2 or 3% off, more if soft. Our DFT code gives the force constants, or VASP the forces on displaced atoms, from which our own scripts take them. The scripts impose the crystal's symmetry and the acoustic sum rule, and find the modes."}, "notes": ["VASP calculated the vibrations at Γ from displacements in optB88-vdW, for the relaxed crystal."], "structure": {"cell": {"a": 4.655, "c": 3.073}, "sites": [["Mg", "2a", 0, 0, 0], ["F", "4f", 0.3029, 0.3029, 0]], "relaxed_in": "optB88-vdW", "starting_structure": "a measured one from the Crystallography Open Database"}, "values": {"lowest_optical_vibration_at_Γ_in_cm⁻¹": 82, "highest_vibration_at_Γ_without_the_longitudinal_shift_in_cm⁻¹": 505}, "notes_on_the_results": {"notes": ["Optical vibrations at Γ in cm⁻¹, each with the element that has the largest share of its kinetic energy: 82 (100% F), 202 (56% Mg), 238 (×2, 71% F), 288 (×2, 100% F), 293 (100% F), 392 (61% Mg), 401 (100% F), 406 (×2, 98% Mg), 417 (56% F), 446 (×2, 66% F), 505 (100% F). In a polar crystal these are the transverse frequencies.", "Each element's frequency in cm⁻¹, if one of its atoms moved in every primitive cell, all in step, with the other atoms held, as a root mean square over sites and directions: Mg 337 and F 316. That leaves out the forces between an atom and its own copies, the nearest 3.1 Å away, so an atom that moved alone could be far faster. The root mean square of all the frequencies at Γ, with the three acoustic ones as zero, is 324 cm⁻¹."]}, "run_times": {"this_calculation": ["VASP, optB88-vdW forces in one displaced cell for Γ phonons, 8 runs (6 atoms, 128 k-points): 23 to 40 s each on 16 vCPUs, summing to 4.4 min."]}}